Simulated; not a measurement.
{"formula": "NiFeGaO4", "space_group": "P4_122", "property": "electric field gradients and quadrupole couplings", "method": {"name": "r²SCAN+U (U = 2.4 eV on Ni and 2.5 eV on Fe)", "program": "our DFT code", "known_error": "In our tests on 74 crystals, none a known magnet or with a U, 83 quadrupole couplings lay typically 10% from the measured ones, but small ones can be far off, and in four salts with nearly degenerate d orbitals Fe's Mössbauer splittings were mostly 1.6 to 3 times too large."}, "notes": ["The gradients are for atoms at rest. Vzz is the tensor's principal value of largest size. A coupling is the size of eQVzz/h, for the isotope's tabulated quadrupole moment Q (Stone, IAEA, INDC(NDS)-0833, 2021). A site's number counts its element's sites in the structure's order.", "The gradient at Ni is less sure than the known error says. In our repeats of gradients over 0.3 × 10²¹ V/m² that passed our other checks, our DFT code's and VASP's sizes differed by over a quarter at 17 of 48 sites of Ni and 12 of 44 of Ir, against 4% of all others.", "The remaining notes are on the crystal's structure and ground state.", "In our tests on oxides, the gap in r²SCAN with a U missed measured ones by 0.5 eV on average, and was about as often too wide as too narrow.", "r²SCAN+U can choose the wrong magnetic order, or give one to a crystal that really has none."], "caution": "Some of these results are doubtful; see the notes after them.", "values": {"sites": {"Ni": {"Vzz_1e21_V_per_m2": 0.48, "asymmetry": 0.66, "isotope": "61Ni", "quadrupole_coupling_size_MHz": 1.86, "highest_NQR_line_MHz": 0.995}, "Fe": {"Vzz_1e21_V_per_m2": 1.53, "asymmetry": 0.51}, "Ga": {"Vzz_1e21_V_per_m2": 1.36, "asymmetry": 0.89, "isotope": "69Ga", "quadrupole_coupling_size_MHz": 5.61, "highest_NQR_line_MHz": 3.15}, "O1": {"Vzz_1e21_V_per_m2": 6.4, "asymmetry": 0.14, "isotope": "17O", "quadrupole_coupling_size_MHz": 3.96, "highest_NQR_line_MHz": 1.18}, "O2": {"Vzz_1e21_V_per_m2": 6.26, "asymmetry": 0.08, "isotope": "17O", "quadrupole_coupling_size_MHz": 3.87, "highest_NQR_line_MHz": 1.16}}}, "structure": {"cell": {"a": 5.891, "c": 8.324}, "sites": [["Ni", "4a", 0, 0.2459, 0], ["Fe", "4b", 0.5, 0.2397, 0], ["Ga", "4c", 0.2518, 0.2518, 0.375], ["O", "8d", 0.0078, 0.2546, 0.7519], ["O", "8d", 0.2558, 0.4896, 0.993]], "relaxed_in": "r²SCAN+U (U = 2.4 eV on Ni and 2.5 eV on Fe)", "starting_structure": "a guess, made by putting other elements into another crystal's structure, and relaxing or resizing it with learned potentials"}, "ground_state": {"method": "r²SCAN+U", "program": "our DFT code", "energy_above_hull_meV_per_atom": 16, "magnetic_order": "antiferromagnetic"}, "notes_on_the_results": {"notes": ["By Löwdin's projections, Ga's p orbital along the axis of Vzz holds 0.43 electrons, and the two across it 0.43 each on average. These counts move charge from anions to cations, so they compare only between sites with like neighbours, and to about 0.03 electron. In our tests an imbalance of under 0.2 electron followed the gradient poorly.", "The gradients are those of the magnetic state, whose order, uneven filling of the orbitals or slight distortion can give a site a gradient or an asymmetry that the structure's symmetry forbids. Where it makes a site's atoms differ, the largest is given. Vzz runs from +1.25 to +1.36 at Ga and from +6.03 to +6.26 at O2. An NQR line leaves out the hyperfine field of that order, which would split it.", "Where the asymmetry is near 1, Vzz's sign and axis say little."]}, "run_times": {"this_property": ["Our DFT code, r²SCAN+U single point with electric field gradients (56 atoms, 96 k-points, spin-polarised): 2.6 min on 16 vCPUs (AMD EPYC).", "Our DFT code, r²SCAN+U single point (56 atoms, 96 k-points, spin-polarised): 4.2 min on 16 vCPUs (AMD EPYC).", "Together these used 1.8 vCPU-hours."]}}